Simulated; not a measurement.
{"formula": "IrPdSn4", "space_group": "P4/mmm", "property": "Mössbauer parameters", "of": {"nucleus": "193Ir"}, "method": {"name": "r²SCAN", "program": "dft", "known_error": "These runs use's own PAW data, which differ from the ground state's."}, "notes": ["Spin–orbit coupling is left out, which can move the gradients at and beside Ir and Sn. In our tests it moved some heavy elements' by next to nothing, and Bi's in Bi₂Se₃ by over half."], "values": {"sites": {"Ir": {"isomer_shift_mm_per_s": -0.33, "quadrupole_splitting_mm_per_s": 0.55, "Vzz_1e21_V_per_m2": 3.56, "asymmetry": 0, "Vzz_axis": "along c"}}}, "structure": {"cell": {"a": 4.538, "c": 6.396}, "sites": [["Ir", "1a", 0, 0, 0], ["Pd", "1d", 0.5, 0.5, 0.5], ["Sn", "4i", 0, 0.5, 0.2467]], "relaxed_in": "r²SCAN", "starting_structure": "a calculated one from the Alexandria database"}, "ground_state": {"method": "r²SCAN", "program": "dft", "energy_above_hull_meV_per_atom": 0, "magnetic_order": "none"}, "notes_on_the_results": {"notes": ["The parameters are for atoms at rest. Velocities are for the γ ray of 73 keV. The splitting has the sign of eQVzz, for the ground level's tabulated quadrupole moment Q of +751 mb (Stone, IAEA, INDC(NDS)-0833, 2021).", "At Ir, a coarser mesh of k-points changes the quadrupole splitting by 0.04 mm/s.", "By Löwdin's projections in the DFT code, Ir's d orbitals hold 8.24 electrons, and dxy + dx²−y² − (dxz + dyz)/2 − dz² is 0.00, with z along the axis of Vzz. These counts move charge from anions to cations, so they compare only between sites with like neighbours, and to about 0.03 electron. A positive imbalance makes Vzz more positive, but uneven p orbitals, which aren't counted, often outweigh it.", "The isomer shift is against Ir metal, from the density at the nucleus by a straight line that is fitted to the measured shifts of 7 sites. So few sites make the known error itself unsure, and five of them are complex ions, which we calculated in salts of our own choice."]}, "run_times": {"this_property": ["r²SCAN single point with electric field gradients (6 atoms, 2,916 k-points): 95 s on 4 vCPUs (Intel Xeon).", "r²SCAN single point with electric field gradients on a coarser k-mesh as a check (6 atoms, 1,372 k-points): 23 s on 4 vCPUs (Intel Xeon).", "r²SCAN single point (6 atoms, 640 k-points): 14 s on 4 vCPUs (AMD EPYC).", "Together these used 8.8 vCPU-minutes."]}}